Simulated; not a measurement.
{"formula": "YMg2Ag2", "space_group": "I4/mmm", "property": "optical response and colour of a metal", "method": {"name": "r²SCAN", "program": "dft", "known_error": "In our tests on 21 metals, its reflectance near 633 nm missed the measured one by 4 percentage points in the median, but by 19 to 28 in copper, TiN and AuAl₂, and in an earlier test by 38 in VN."}, "notes": ["The spectrum is that of independent particles, without local fields or spin–orbit coupling. The free electrons' damping isn't calculated, but taken as 0.1 eV. The transitions between bands are smeared by 0.1 eV, and their lifetimes, which would smooth peaks and dips, are left out.", "A reflectance is a flat surface's at normal incidence, and the colour is that of its mirror reflection in daylight. They and ε are means over polarisations. The film is free-standing and has that mean ε, and the sunlight is AM1.5G. The sphere is far smaller than the wavelength, and a value for a range is a mean over photon energy. The dip is the lowest clear local minimum from 390 to 750 nm, and its place is only rough.", "r²SCAN puts the filled d bands of Ag too high, so any transitions from them begin too low, in a true metal by some tenths of an eV.", "The lowest plasmon is taken as the first energy at which ε₁ rises through zero with an ε₂ under 2, or under 5 if that zero is sharp. The strongest peak of energy loss can lie far higher. Over 8 eV ε₁ often grazes zero, so the plasmon can be many eV wide, and another zero could have counted. Its energy hasn't been tested against measurement."], "structure": {"cell": {"a": 4.176, "c": 12.698}, "sites": [["Y", "2a", 0, 0, 0], ["Mg", "4d", 0, 0.5, 0.25], ["Ag", "4e", 0, 0, 0.3944]], "relaxed_in": "r²SCAN", "starting_structure": "a calculated one from the Open Quantum Materials Database"}, "values": {"unscreened_plasma_energy_of_free_electrons_eV": 6.2, "least_unscreened_plasma_energy_over_polarisations_eV": 5.78, "polarisation_of_plasmon_and_onset": "none, as they are those of the mean ε", "lowest_plasmon_eV": 10.36, "interband_onset_eV": null, "reflectance_percent": {"450 nm": 61, "550 nm": 63, "633 nm": 64, "650 nm": 64}, "permittivity_at_633_nm": {"ε1": -8.9, "ε2": 11}, "dip_in_reflectance": {"wavelength_nm": 390, "reflectance_percent": 45}, "interband_ε2": {"0.5 eV": 56, "0.75 eV": 28, "1 eV": 24, "1.25 eV": 13, "1.5 eV": 8.0, "2 eV": 11, "3 eV": 5.6, "5 eV": 3.5}, "plasmonic_quality_−ε1/ε2_at_633_nm": 0.79, "colour_CIELAB": {"L*": 84, "a*": -1, "b*": 3, "C*": 3}, "sunlight_absorbed_by_an_opaque_piece_percent": 27, "daylight_through_a_10_nm_film_percent": 36, "width_of_hyperbolic_range_eV": 0.0, "absorption_of_a_small_sphere_in_water_um2_per_um3": {"400 to 700 nm": 30, "700 to 1350 nm": 4.2}, "mean_interband_ε2_from_800_to_2500_nm": 24}, "ground_state": {"method": "r²SCAN", "program": "dft", "energy_above_hull_meV_per_atom": 58, "magnetic_order": "none"}, "notes_on_the_results": {"notes": ["The free electrons' plasma energy is 6.20 eV (6.4 across c and 5.8 along c). With the transitions between bands, the lowest plasmon lies at 10.36 eV, where the mean ε₁ rises through zero and ε₂, with the free electrons' part, is 0.60.", "Up to 8 eV, the mean ε₂ of the transitions between bands has local peaks of 11 at 2.0 eV and 7.8 at 3.3 eV. It is already over 1 at 0.3 eV, the lowest energy that is looked at, so no onset is given. A clear window, in which it stays under 1 just above the plasmon, is looked for only where the plasmon lies under 5 eV.", "At 633 nm, depending on the polarisation, it reflects 66% across c and 62% along c, a contrast of 4 points.", "Between 0.5 and 5 eV, a small sphere of it in water absorbs with its most prominent peak at 4.73 eV, where its cross-section for each volume is 125 μm² per μm³ and ε is −2.3 + 3.6i for the polarisation that absorbs most. The sphere's plasmon needs ε₁ near −3.5 and a small ε₂."]}, "run_times": {"this_property": ["r²SCAN single point with independent-particle optics (5 atoms, 576 k-points, 74 bands, k·p interpolation between the k-points): 58 s on 4 vCPUs (AMD EPYC)."]}}